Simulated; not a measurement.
{"formula": "SrSn(PO4)2", "space_group": "C2/c", "property": "relaxed structure and formation energy", "method": {"name": "r²SCAN", "program": "dft", "known_error": "On oxides and halides in our tests, it missed measured formation enthalpies by 0.07 eV per atom and volumes by 1% on average. Its competing phases and elements may have used any of our builds. Put on one zero, their energies agreed within 0.13 meV per atom in nine of ten, but about one magnetic run in fifty ended in another state."}, "notes": ["A learned potential took the relaxation's first steps, and DFT finished it. No distortion of lower symmetry was looked for, except any that an order of spins or orbitals brings, so the crystal may be unstable against one.", "The values with spin–orbit coupling rest on a further run, with no atom moved. All the others leave it out.", "The hull is built from a list of measured and predicted phases of these elements, in the same method. Most of those were relaxed by a learned potential and then loosely by DFT, which in a few left the potential's cell as it was.", "A label such as O1 counts that element's sites, in the structure's order.", "The gap in r²SCAN is typically 20 to 30% too narrow, by our tests."], "structure": {"cell": {"a": 16.746, "b": 5.24, "c": 8.133, "beta": 115.98}, "sites": [["Sr", "4e", 0, 0.6796, 0.25], ["Sn", "4c", 0.25, 0.25, 0], ["P", "8f", 0.1416, 0.2383, 0.258], ["O", "8f", 0.0513, 0.2801, 0.1012], ["O", "8f", 0.1416, 0.0197, 0.8544], ["O", "8f", 0.1584, 0.459, 0.3983], ["O", "8f", 0.2209, 0.2297, 0.2127]], "relaxed_in": "r²SCAN", "before_relaxation": {"source": "a measured one from the Crystallography Open Database", "space_group": "C2/c", "cell": {"a": 16.674, "b": 5.223, "c": 8.099, "beta": 115.82}, "sites": [["Sr", "4e", 0, 0.6919, 0.25], ["Sn", "4c", 0.25, 0.25, 0], ["P", "8f", 0.1416, 0.2398, 0.2584], ["O", "8f", 0.051, 0.2758, 0.1018], ["O", "8f", 0.1433, 0.0167, 0.8582], ["O", "8f", 0.1579, 0.4633, 0.3965], ["O", "8f", 0.2206, 0.2324, 0.2121]]}}, "values": {"formation_energy_eV_per_atom": -2.579, "energy_above_hull_meV_per_atom": 0, "cohesive_energy_eV_per_atom": 5.46, "band_gap_eV": 4.68, "gap_is_direct": false, "least_direct_gap_eV": 4.85, "density_g_per_cm3": 4.1, "volume_Å3_per_atom": 13.36, "magnetic_order": "none", "formation_energy_with_spin_orbit_eV_per_atom": -2.577, "band_gap_with_spin_orbit_eV": 4.68, "least_direct_gap_with_spin_orbit_eV": 4.86, "dimensions_of_bonding": 3, "is_polar": false, "nearest_neighbours_Å": {"P–O": 1.51, "Sn–O": 2.0, "Sr–O": 2.61}, "neighbours": {"Sr": "8 O at 2.61 to 2.74 Å", "Sn": "6 O (2 at 2.00, 2 at 2.06 and 2 at 2.07 Å) [SnO₆ octahedron, angles 84 to 96°]", "P": "4 O (1 at 1.51, 1 at 1.53 and 2 at 1.56 Å)", "O1": "1 P at 1.51 Å and 2 Sr at 2.61 and 2.74 Å", "O2 and O3": "1 P at 1.56 Å, 1 Sn at 2.06 to 2.07 Å (P–O–Sn 127 to 135°) and 1 Sr at 2.65 to 2.66 Å", "O4": "1 P at 1.53 Å and 1 Sn at 2.00 Å (P–O–Sn 141°)"}, "shortest_distances_of_other_pairs_Å": {"Sr–Sn": 3.79}, "lowest_mixture_of_other_formulas": [{"formula": "SrSn4(PO4)6", "space_group": "R-3", "share_of_atoms": 0.583, "formation_energy_eV_per_atom": -2.338, "structure_is_by_analogy": true}, {"formula": "Sr2SnO(PO4)2", "space_group": "C2/c", "share_of_atoms": 0.233, "formation_energy_eV_per_atom": -2.779, "structure_is_by_analogy": true}, {"formula": "Sr2P2O7", "space_group": "Pnma", "share_of_atoms": 0.183, "formation_energy_eV_per_atom": -3.023, "structure_is_from": "the Materials Project"}], "energy_above_that_mixture_meV_per_atom": -13}, "measured": ["Measured at an unlisted temperature: a = 16.674 Å, b = 5.223 Å, c = 8.099 Å and β = 115.82° (Zhao et al., Dalton Transactions, 2009; COD 7001617). The relaxed volume is 1.0% larger. In the measured cell, the relaxed fractional coordinates put every atom within 0.07 Å of its measured place.", "Measured: density 4.146 g/cm³ (single crystal, 298 K, X-ray density, single-crystal X-ray diffraction).", "Measured on SrSn(PO4)2 (phase not stated): optical gap 3.76 eV (UV absorption edge, UV-Vis absorption).", "Measured: volume 13.23 Å³/atom (293 K, diffraction)."], "notes_on_the_results": {"notes": ["Through its 8 O, Sr shares edges with 2 Sr, 2 Sn and 2 P, and corners with 4 P. Through its 6 O, Sn shares edges with 2 Sr, and corners with 6 P. Through its 4 O, P shares an edge with 1 Sr, and corners with 2 Sr and 3 Sn.", "The formation energy is relative to fcc Sr (ferromagnetic in r²SCAN, unlike the real metal; the moments lower that metal by about 8 meV per Sr atom), grey Sn, black P (measured enthalpies usually start from red P or else from white P, which lies higher) and O₂ molecules.", "Learned potentials relaxed some other structures of this formula and put them higher, and DFT didn't calculate them. The nearest is in space group P-1, and is estimated to lie about 140 meV per atom higher.", "The relaxed crystal is itself among the listed phases, one from the Materials Project, and the Materials Project or the COD lists a sample in its space group.", "No moments survive from a start with parallel spins.", "The band gap is indirect, from the zone-boundary point k = (1, 0, 0) to Γ. The least direct gap lies at Γ. Here k is in the reciprocal axes of the conventional cell."]}, "run_times": {"relaxation_and_ground_state": ["r²SCAN single point, 2 runs (24 atoms): 7 s (36 k-points, spin-polarised) and 11 s (135 k-points) on 16 vCPUs (AMD EPYC).", "r²SCAN single point (24 atoms, 24 k-points): 10 s on 4 vCPUs (AMD EPYC).", "r²SCAN relaxation (24 atoms, 36 k-points, 5 steps): 12 s on 16 vCPUs (AMD EPYC).", "r²SCAN single point with band energies (24 atoms, 36 k-points, bands at 86 k-points): 12 s on 16 vCPUs (AMD EPYC).", "r²SCAN single point with band energies (24 atoms, 36 k-points, bands at 10 k-points): 15 s on 4 vCPUs (AMD EPYC).", "r²SCAN+SOC single point with band energies (24 atoms, 24 k-points, bands at 12 k-points): 17 s on 16 vCPUs (AMD EPYC).", "Together these used 17 vCPU-minutes."]}}